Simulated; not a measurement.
{"series": "surface segregation, as the crystal changes (dopant: In; its sublattice: cation sites; face: (000-1)-2×2 with metal adatoms; cover: none)", "what_changes": "the crystal", "about": "These values are gathered from the members' own records, and the series may have further members that aren't given here. A pair of members is compared in the methods that have both. The methods disagree on it if two put it in opposite orders, each by more than any stated margin, and it's otherwise too close to tell if one is within that margin. Signs are counted likewise. A percentage is null where the mean size is within the margin. Agreement between methods doesn't show that they're right.", "quantities": [{"quantity": "the segregation energy from a deep layer to the lowest site in the outermost layer of the atoms that it replaces, with any cover left in place, in eV", "methods_and_checks": ["Plane-wave PAW DFT on slabs in the DFT code, with no zero-point terms. The structures were relaxed with r²SCAN+rVV10, and any other method is a single point on those. This sort of step missed our check against measurements. Against 6 measured segregation enthalpies on Si(001) and Ge(001), r²SCAN+rVV10 was off by 0.29 eV on average (53% of their mean size), and too low in 4. On the same structures the error was 0.30 eV (53%) in HSE06-D3(BJ), 0.26 eV (47%) in rev-vdW-DF2, 0.28 eV (51%) in RPBE. Of 9 differences over 0.3 eV between those cases, r²SCAN+rVV10 had the right sign in 8, and was off by 0.39 eV (72%) on average. The references are all one laboratory's, from growth that may not have reached equilibrium, and no compound was checked. RPBE has no dispersion term, so can put a state that dispersion binds, as it does a large adsorbed molecule, far too high. The methods' agreement is therefore also counted without it. "], "members": [{"member": "AlN", "r²SCAN+rVV10": -1.48, "HSE06-D3(BJ)": -1.26, "rev-vdW-DF2": -1.7, "RPBE": -1.8}, {"member": "GaN", "r²SCAN+rVV10": -1.07, "HSE06-D3(BJ)": -0.88, "rev-vdW-DF2": -1.18, "RPBE": -1.24}], "agreement": {"margin": 0.03, "all methods but RPBE": {"on_each_member's_sign": {"agree": 2, "disagree": 0}, "on_each_pair's_order": {"agree": 1, "disagree": 0}}, "all methods": {"on_each_member's_sign": {"agree": 2, "disagree": 0}, "on_each_pair's_order": {"agree": 1, "disagree": 0}}, "HSE06-D3(BJ) against r²SCAN+rVV10": {"on_each_member's_sign": {"agree": 2, "disagree": 0}, "on_each_pair's_order": {"agree": 1, "disagree": 0}, "mean_difference": 0.205, "mean_absolute_difference_as_percent_of_the_mean_size": 16.1, "mean_absolute_difference_in_changes_between_members_as_percent_of_their_mean_size": 7.3}, "rev-vdW-DF2 against r²SCAN+rVV10": {"on_each_member's_sign": {"agree": 2, "disagree": 0}, "on_each_pair's_order": {"agree": 1, "disagree": 0}, "mean_difference": -0.165, "mean_absolute_difference_as_percent_of_the_mean_size": 12.9, "mean_absolute_difference_in_changes_between_members_as_percent_of_their_mean_size": 26.8}, "RPBE against r²SCAN+rVV10": {"on_each_member's_sign": {"agree": 2, "disagree": 0}, "on_each_pair's_order": {"agree": 1, "disagree": 0}, "mean_difference": -0.245, "mean_absolute_difference_as_percent_of_the_mean_size": 19.2, "mean_absolute_difference_in_changes_between_members_as_percent_of_their_mean_size": 36.6}}}, {"quantity": "the segregation energy from a deep layer to the lowest site in the second outermost layer of the atoms that it replaces, with any cover left in place, in eV", "methods_and_checks": ["Plane-wave PAW DFT on slabs in the DFT code, with no zero-point terms. The structures were relaxed with r²SCAN+rVV10, and any other method is a single point on those. This sort of step missed our check against measurements. Against 6 measured segregation enthalpies on Si(001) and Ge(001), r²SCAN+rVV10 was off by 0.29 eV on average (53% of their mean size), and too low in 4. On the same structures the error was 0.30 eV (53%) in HSE06-D3(BJ), 0.26 eV (47%) in rev-vdW-DF2, 0.28 eV (51%) in RPBE. Of 9 differences over 0.3 eV between those cases, r²SCAN+rVV10 had the right sign in 8, and was off by 0.39 eV (72%) on average. The references are all one laboratory's, from growth that may not have reached equilibrium, and no compound was checked. RPBE has no dispersion term, so can put a state that dispersion binds, as it does a large adsorbed molecule, far too high. The methods' agreement is therefore also counted without it. "], "members": [{"member": "AlN", "r²SCAN+rVV10": -1.28, "HSE06-D3(BJ)": -1.31, "rev-vdW-DF2": -1.2, "RPBE": -1.22, "ωB97M-V": -1.3}, {"member": "GaN", "r²SCAN+rVV10": -1.12, "HSE06-D3(BJ)": -1.13, "rev-vdW-DF2": -1.01, "RPBE": -1.01}], "agreement": {"margin": 0.03, "all methods but RPBE": {"on_each_member's_sign": {"agree": 2, "disagree": 0}, "on_each_pair's_order": {"agree": 1, "disagree": 0}}, "all methods": {"on_each_member's_sign": {"agree": 2, "disagree": 0}, "on_each_pair's_order": {"agree": 1, "disagree": 0}}, "HSE06-D3(BJ) against r²SCAN+rVV10": {"on_each_member's_sign": {"agree": 2, "disagree": 0}, "on_each_pair's_order": {"agree": 1, "disagree": 0}, "mean_difference": -0.02, "mean_absolute_difference_as_percent_of_the_mean_size": 1.7, "mean_absolute_difference_in_changes_between_members_as_percent_of_their_mean_size": 12.5}, "rev-vdW-DF2 against r²SCAN+rVV10": {"on_each_member's_sign": {"agree": 2, "disagree": 0}, "on_each_pair's_order": {"agree": 1, "disagree": 0}, "mean_difference": 0.095, "mean_absolute_difference_as_percent_of_the_mean_size": 7.9, "mean_absolute_difference_in_changes_between_members_as_percent_of_their_mean_size": 18.8}, "RPBE against r²SCAN+rVV10": {"on_each_member's_sign": {"agree": 2, "disagree": 0}, "on_each_pair's_order": {"agree": 1, "disagree": 0}, "mean_difference": 0.085, "mean_absolute_difference_as_percent_of_the_mean_size": 7.1, "mean_absolute_difference_in_changes_between_members_as_percent_of_their_mean_size": 31.3}}}]}